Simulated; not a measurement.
{"property": "core-level binding energies and their shifts (XPS)", "surface": "amorphous SiO₂ with 4.1 OH per nm²", "species": "Al(NMe2)3 (tris(dimethylamido)aluminium), adsorbed whole. Its Al is bonded to 1 O of the surface; 1 of its N is bonded to 1 Si of the surface. It accepts 1 hydrogen bond.", "structure_from": "r²SCAN+rVV10 in our DFT code relaxed it, after a search with a learned potential. It's the lowest structure found in which the adsorbate stays whole, but the search also met a lower product of a reaction. In that functional it lies at -1.58 eV from the clean slab and the free adsorbate.", "series": ["Core levels after adsorption of compounds of Al on amorphous SiO₂ with 4.1 OH per nm², changing the ligands", "Core levels after adsorption of Al(NMe2)3 on hydroxylated amorphous oxides, changing the oxide", "Core levels after adsorption of Al(NMe2)3 on hydroxylated SiO₂, changing its form and face", "Core levels after adsorption of Al(NMe2)3 on the metals, nitrides and oxides that meet in selective deposition, changing the surface"], "slab": "The slab was cut from a glass that the learned potential PET-MAD-S 1.6 quenched from the melt, and that r²SCAN+rVV10 relaxed to zero stress. Its lower part is held, and the cut bonds there are capped with H or OH. That potential chose which silanols to condense, and annealed the top, and r²SCAN+rVV10 then chose among several forms. Here its cell has 60 O, 29 Si, 30 H, Al, 6 C and 3 N in all, on 1.45 nm², which makes 0.69 of the added species per nm². This is one patch of 1.5 nm² of one glass, whose sites differ from each other and from other patches'. It has strained small rings, and hollows about 5 Å deep. The clean face is metastable, as a rearranged form of a slab of 101 atoms lies about 1.6 eV lower in r²SCAN+rVV10.", "definition": "A binding energy is the energy that takes one electron out of that atom's core shell, with the other electrons relaxed and the nuclei held, as in the main line of an X-ray photoelectron spectrum (XPS). It counts from the clean face's vacuum level, with the substrate's own lines held where they are on the clean face, as spectra are aligned in practice. A measured spectrum counts from the sample's Fermi level, and so lies several eV lower, so it's the distances between the lines here, the substrate's included, that compare with one. A shift is this line less the other, so that a positive one is a higher binding energy. Its initial-state part is the change in the depth of the shell's Kohn–Sham level without a hole, and its final-state part is the rest, which is negative where the hole is better screened. Satellites, multiplets and vibrations are left out.", "method": "Plane-wave PAW DFT in VASP 6.6.1, in r²SCAN, HSE06 and PBEsol, all on that one structure, with a cutoff of 450 eV, real-space projectors, Gaussian smearing of 0.05 eV, the Γ point, and the Coulomb kernel cut off across the vacuum. The PAW files are O, Si_GW, H, Al_GW, C and N_GW. Each energy is the difference of two self-consistent total energies, with and without the hole (ΔSCF). The hole is spherical and has no spin, and the rest of the core is frozen. The runs have no spin. The electron leaves the slab. Our own classical correction turns the thin slab, with a hole in every cell, into a thick solid with one hole. It treats the hole as a charge in a layered dielectric (after Komsa and Pasquarello, Phys. Rev. Lett. 110, 095505, 2013), whose permittivity is the slab's own answer to a field in r²SCAN. With a hole the bands' fillings are held, with few or no empty bands, so VASP's warnings of too few bands and of their order are expected. The energy is minimised until a step gains under 3 meV, or for at most 16 steps (twice, if those still gain over 30), in PBEsol from the ground state's orbitals, and then in each other functional from the last one's. That aims at the state which grows out of the ground state, though where the hole pulls an empty level down, electrons can drift into it. Charges are Bader's, from critic2, and count the hole's own. They're only a rough guide to a shift, since a hole makes its atom's basin swell, and the border between two atoms of one element moves easily. So a species' gain of Bader electrons overstates what the hole draws from the slab, most of all where its atom is bonded to the surface. A bond here is a distance within about 0.4 Å of the sum of two covalent radii.", "scale": "The calculation gives only differences, so each functional is made to match one measured line of each element, which no shift depends on: Al 2p3/2 at 72.7 eV from the Fermi level in aluminium (as given by Preobrajenski et al., 2021), with HSE06 made to match r²SCAN on AlCl3 gas instead; N 1s at 405.52 eV in NH3 gas (as given by Jana and Herbert, 2023); C 1s at 290.84 eV in CH4 gas (as given by Wang and Chong, 2025); Si 2p3/2 at 107.1 eV in SiH4 gas (our estimate from the 107.3 eV that Ozaki et al., 2016 give for Si 2p, which we take for the doublet's centre); O 1s at 539.9 eV in H2O gas (as given by Ozaki et al., 2016). ", "known_errors": "Our lab check was on OH, water and small molecules on oxides, half of them on TiO₂. r²SCAN missed 14 measured shifts between two lines of one element in one sample by 0.30 eV on average, or 11% of their mean size (HSE06 by 0.31 eV and PBEsol by 0.29 eV), and by 1.1 at most, and had the right sign in 14 of the 14 of 0.2 eV or more. It missed 4 distances between lines of unlike elements by 0.34 eV on average, or 0.16% (HSE06 by 0.26 eV and PBEsol by 0.53 eV), and by 0.5 at most. That met our own marks. It had no case like this one, with such a species on this sort of substrate, so these values' errors may be larger. The scale of Al is set in a metallic crystal, and carries over to other materials less well. On such scales r²SCAN's binding energies of gases were off from measurements by -0.1 to +0.1 eV for Sn, -1.2 to -0.3 eV for Ti, -1.1 to -0.3 eV for Cr, +0.3 to +0.4 eV for Fe and +0.2 to +0.9 eV for Co (at most 0.3%), and no other element was tested. A distance between such a line and another element's has that error too, and shifts between like compounds should be surer. On the molecules by which we chose the PAW files, r²SCAN's shifts differed on average from those of all-electron PySCF, whose whole core relaxes, by 0.15 eV for Al (6%; 6 molecules; 0.09 eV in the final-state part alone), 0.04 eV for N (1%; 8 molecules; 0.02 eV in the final-state part alone), 0.05 eV for C (1%; 10 molecules; 0.03 eV in the final-state part alone), 0.18 eV for Si (7%; 6 molecules; 0.11 eV in the final-state part alone) and 0.03 eV for O (2%; 8 molecules; 0.05 eV in the final-state part alone). In tests on a few insulators and semiconductors, a line moved by 0.03 eV on average and 0.16 at most with the holes twice as far apart, at the same coverage (21 holes, in PBEsol); by 0.03 eV on average and 0.10 at most with a thicker slab (9 holes, in PBEsol); by 0.01 eV on average and 0.08 at most with a finer k-mesh (15 holes, in PBEsol); by 0.03 eV on average and 0.13 at most with a cutoff of 600 eV and exact projectors (9 holes, in r²SCAN). Between our thin slabs of one compound, the distance of the substrate's own lines from each other varies by up to about 0.4 eV (0.7 in SrTiO₃). No shift of a surface species from a free molecule was checked against measurements, and such a one also has the error of the face's vacuum level. The lines are for this coverage, and include the field of the species in the other cells. In three PBEsol tests outside metals, a quarter of the coverage moved a line by 0.14 to 0.37 eV, or 14 to 27% of the species' change to the vacuum level. A line also depends on its structure: bonds 0.02 Å shorter moved one molecule's Hf 4f by 0.22 eV.", "substrate": {"about": "Its own lines are of a hole on one atom near the clean slab's middle, which is only 5 Å under its outermost atoms, moved by their initial-state shifts to the mean of that element's atoms there.", "binding_energy_eV": {"Si 2p3/2": {"r²SCAN": 108.86, "HSE06": 108.91, "PBEsol": 108.59}, "O 1s": {"r²SCAN": 538.2, "HSE06": 538.17, "PBEsol": 538.16}}, "standard_deviation_of_those_atoms'_levels_in_r²SCAN_eV": {"Si": 0.18, "O": 0.16}, "electronic_permittivity_in_the_slab's_middle_in_r²SCAN": 2.3, "change_of_the_vacuum_level_from_the_clean_face's_in_r²SCAN_eV": -0.68}, "lines": [{"line": "Al 2p3/2", "atom": "Al1", "which_is": "Al in Al(NMe2)3, bonded to 3 N, and to O of the surface", "atoms_like_it_with_itself": 1, "bond_lengths_ang": {"N": [1.79, 1.86, 1.91], "surface O": [1.87]}, "height_over_the_clean_face's_outermost_heavy_atom_ang": 0.2, "binding_energy_eV": {"r²SCAN": 79.4, "HSE06": 79.38, "PBEsol": 79.2}, "shifts": [{"from": "free Al(NMe2)3's Al bonded to 3 N", "eV": {"r²SCAN": 0.73, "HSE06": 0.69, "PBEsol": 0.64}, "initial-state_part_in_r²SCAN_eV": 1.33, "final-state_part_in_r²SCAN_eV": -0.6}], "in_r²SCAN": {"bader_charge_without_and_with_the_hole_e": [2.42, 2.75], "species'_gain_of_bader_electrons_with_the_hole": 0.17, "correction_for_the_hole's_images_already_included_eV": 2.38}}, {"line": "N 1s", "atom": "N2", "which_is": "N in Al(NMe2)3, bonded to 2 C and Al, and to Si of the surface", "atoms_like_it_with_itself": 1, "bond_lengths_ang": {"C": [1.48, 1.48], "Al": [1.91], "surface Si": [2.07]}, "height_over_the_clean_face's_outermost_heavy_atom_ang": 0.5, "binding_energy_eV": {"r²SCAN": 404.29, "HSE06": 404.38, "PBEsol": 404.43}, "shifts": [{"from": "free Al(NMe2)3's N bonded to 2 C and Al", "eV": {"r²SCAN": 0.86, "HSE06": 0.93, "PBEsol": 0.83}, "initial-state_part_in_r²SCAN_eV": 1.58, "final-state_part_in_r²SCAN_eV": -0.72}], "in_r²SCAN": {"bader_charge_without_and_with_the_hole_e": [-1.51, -1.33], "species'_gain_of_bader_electrons_with_the_hole": 0.16, "correction_for_the_hole's_images_already_included_eV": 2.4}}, {"line": "C 1s", "atom": "C3", "which_is": "C in Al(NMe2)3, bonded to 3 H and N", "atoms_like_it_with_itself": 6, "bond_lengths_ang": {"H": [1.09, 1.09, 1.09], "N": [1.48]}, "height_over_the_clean_face's_outermost_heavy_atom_ang": 1.2, "binding_energy_eV": {"r²SCAN": 290.98, "HSE06": 291.02, "PBEsol": 290.91}, "shifts": [{"from": "free Al(NMe2)3's C bonded to 3 H and N", "eV": {"r²SCAN": -0.07, "HSE06": -0.04, "PBEsol": -0.12}, "initial-state_part_in_r²SCAN_eV": 0.71, "final-state_part_in_r²SCAN_eV": -0.78}], "in_r²SCAN": {"bader_charge_without_and_with_the_hole_e": [0.27, -0.78], "species'_gain_of_bader_electrons_with_the_hole": 0.11, "range_of_the_like_atoms'_initial-state_shifts_from_this_one_eV": [-0.24, 0.25], "correction_for_the_hole's_images_already_included_eV": 2.43}}, {"line": "N 1s", "atom": "N4", "which_is": "N in Al(NMe2)3, bonded to 2 C and Al", "atoms_like_it_with_itself": 1, "bond_lengths_ang": {"C": [1.45, 1.45], "Al": [1.79]}, "height_over_the_clean_face's_outermost_heavy_atom_ang": 0.9, "binding_energy_eV": {"r²SCAN": 403.3, "HSE06": 403.35, "PBEsol": 403.42}, "shifts": [{"from": "free Al(NMe2)3's N bonded to 2 C and Al", "eV": {"r²SCAN": -0.13, "HSE06": -0.1, "PBEsol": -0.18}, "initial-state_part_in_r²SCAN_eV": 0.47, "final-state_part_in_r²SCAN_eV": -0.6}], "in_r²SCAN": {"bader_charge_without_and_with_the_hole_e": [-1.54, -1.3], "species'_gain_of_bader_electrons_with_the_hole": 0.09, "correction_for_the_hole's_images_already_included_eV": 2.43}}, {"line": "N 1s", "atom": "N5", "which_is": "N in Al(NMe2)3, bonded to 2 C and Al", "atoms_like_it_with_itself": 1, "bond_lengths_ang": {"C": [1.46, 1.47], "Al": [1.86]}, "hydrogen_bonds": ["accepted from O, 1.54 Å from the H"], "height_over_the_clean_face's_outermost_heavy_atom_ang": 0.3, "binding_energy_eV": {"r²SCAN": 404.01, "HSE06": 404.04, "PBEsol": 404.14}, "shifts": [{"from": "free Al(NMe2)3's N bonded to 2 C and Al", "eV": {"r²SCAN": 0.58, "HSE06": 0.59, "PBEsol": 0.54}, "initial-state_part_in_r²SCAN_eV": 1.23, "final-state_part_in_r²SCAN_eV": -0.65}], "in_r²SCAN": {"bader_charge_without_and_with_the_hole_e": [-1.44, -1.28], "species'_gain_of_bader_electrons_with_the_hole": 0.15, "correction_for_the_hole's_images_already_included_eV": 2.39}}, {"line": "Si 2p3/2", "atom": "Si6", "which_is": "surface Si bonded to 4 O, and to N of the species", "atoms_like_it_with_itself": 1, "bond_lengths_ang": {"O": [1.61, 1.62, 1.74, 1.79], "species N": [2.07]}, "height_over_the_clean_face's_outermost_heavy_atom_ang": -1.5, "binding_energy_eV": {"r²SCAN": 108.66, "HSE06": 108.74, "PBEsol": 108.38}, "shifts": [{"from": "the substrate's own line", "eV": {"r²SCAN": -0.2, "HSE06": -0.17, "PBEsol": -0.21}, "initial-state_part_in_r²SCAN_eV": 0.11, "final-state_part_in_r²SCAN_eV": -0.31}], "in_r²SCAN": {"bader_charge_without_and_with_the_hole_e": [3.2, 3.26], "correction_for_the_hole's_images_already_included_eV": 2.26}}, {"line": "O 1s", "atom": "O7", "which_is": "surface O bonded to H and Si, and to Al of the species", "atoms_like_it_with_itself": 1, "bond_lengths_ang": {"H": [0.98], "Si": [1.74], "species Al": [1.87]}, "hydrogen_bonds": ["donated to O, 1.81 Å from the H"], "height_over_the_clean_face's_outermost_heavy_atom_ang": -1.5, "binding_energy_eV": {"r²SCAN": 539.2, "HSE06": 539.18, "PBEsol": 539.06}, "shifts": [{"from": "the substrate's own line", "eV": {"r²SCAN": 0.99, "HSE06": 1.01, "PBEsol": 0.9}, "initial-state_part_in_r²SCAN_eV": 1.12, "final-state_part_in_r²SCAN_eV": -0.13}], "in_r²SCAN": {"bader_charge_without_and_with_the_hole_e": [-1.54, -0.94], "correction_for_the_hole's_images_already_included_eV": 2.26}}], "agreement_of_the_functionals": {"shifts_whose_sign_they_agree_on": 5, "shifts_whose_sign_they_disagree_on": 0, "other_shifts_within_0.1_eV_of_zero_in_one_or_more": 2, "their_mean_span": "0.08 eV, or 15% of the shifts' mean size"}, "clean_face's_top_atoms'_binding_energies_in_r²SCAN_eV": ["O bonded to H and Si, 0.0 Å deep: 537.80", "O bonded to H and Si, 0.4 Å deep: 538.92", "Si bonded to 4 O, 1.7 Å deep: 108.88", "O bonded to 2 Si, 2.8 Å deep: 538.15"], "structure": {"about": "In Å, with z along the outward normal. The atoms with lines are numbered, and the rest of the species and the slab's nearest atoms follow.", "cell_ang": [[12.048, 0.0, 0.0], [-0.184, 12.041, 0.0], [0.0, 0.0, 23.0]], "atoms": ["Al1 0.00 0.00 0.00", "N2 -0.98 1.60 0.34", "C3 -0.18 2.64 1.03", "N4 1.60 -0.24 0.76", "N5 -1.04 -1.54 0.13", "Si6 -1.29 1.97 -1.67", "O7 -0.02 0.79 -1.70", "C 2.04 -1.45 1.42", "C 2.62 0.78 0.84", "H 2.10 -1.32 2.51", "H 1.39 -2.29 1.21", "H 3.05 -1.73 1.08", "H 2.33 1.68 0.30", "H 3.57 0.43 0.40", "H 2.83 1.08 1.88", "C -2.22 -1.77 -0.71", "C -1.34 -1.95 1.51", "H -3.09 -1.21 -0.36", "H -2.48 -2.84 -0.71", "H -2.01 -1.49 -1.74", "H -1.46 -3.04 1.56", "H -0.53 -1.67 2.19", "H -2.26 -1.49 1.87", "C -2.21 1.44 1.15", "H -2.82 0.62 0.78", "H -2.81 2.35 1.12", "H -1.94 1.24 2.19", "H 0.13 2.28 2.01", "H -0.76 3.55 1.15", "H 0.72 2.88 0.46", "H 0.39 0.60 -2.57", "H -0.25 -2.76 -0.38", "O -1.23 3.57 -1.45", "O -2.78 1.40 -1.45", "O -1.36 1.99 -3.46", "O 1.27 3.85 -1.60", "O -0.89 -1.33 -3.85", "O 3.63 3.69 -0.54", "O 0.15 -3.67 -0.73", "O -0.24 5.66 -0.27", "H 4.40 3.14 -0.39", "O 4.84 -1.47 -1.00", "O -3.34 -0.03 -3.56", "O 0.84 1.04 -4.26", "O -5.05 0.25 -1.55", "Si -2.33 -0.89 -4.47", "O 2.39 -2.48 -1.56", "Si -0.12 4.73 -1.56", "O 3.07 1.97 -2.50", "Si 2.80 3.50 -1.93", "Si -3.93 1.02 -2.48", "Si 3.97 -2.75 -1.52", "O 4.23 -4.01 -0.51", "Si -0.25 2.20 -4.62"]}, "run_times": ["the ground state of a slab in VASP, in PBEsol and then r²SCAN and then HSE06, with its answer to a field (129 atoms): 780 s on 16 vCPUs (AMD EPYC).", "a core hole of a slab in VASP, in PBEsol and then r²SCAN and then HSE06, 7 runs (129 atoms): 477 to 683 s each on 16 vCPUs (AMD EPYC, Intel Xeon)."]}